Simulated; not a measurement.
{"formula": "Ti2MnFe3", "space_group": "P6_3/mmc", "property": "magnetic ground state among collinear orders", "method": {"name": "r²SCAN", "program": "dft", "known_error": "On metals of V to Ni other than oxides and halides in our tests, it told rightly whether a magnet has a net moment or is an antiferromagnet in 82 of 96, made strong magnets' net moments 14% too large on average, and gave moments to 13 of 22 that have no magnetic order. Its competing phases and elements may have used any of our builds. Put on one zero, their energies agreed within 0.13 meV per atom in nine of ten, but about one magnetic run in fifty ended in another state."}, "notes": ["The moments are spins alone, and a site's is that within a sphere whose radius is about 0.4 of its atom's shortest bond.", "The polarisation is averaged over about 0.1 eV.", "Moments that are too large can reverse the polarisation's sign, as they do in iron.", "r²SCAN puts the magnetic metals Cr, Fe and Co too low in energy beside many of their compounds, so one that has been made can seem unstable, most of all where that element is among its competing phases.", "In our tests r²SCAN made most magnetic metals' net moments too large, a few by over half. A weak moment can be several times too large, and even a large one may not be real."], "caution": "Some of these results are doubtful; see the notes after them.", "values": {"magnetic_order": "ferrimagnetic", "kind_of_order_is_decided_in_this_method": true, "net_moment_μB_per_formula_unit": 6.97, "magnetisation_T": 1.0, "site_moments_μB": {"Ti": -1.12, "Mn": 2.87, "Fe": 2.47}, "spin_polarisation_at_fermi_level_percent": 32, "list_of_orders": [{"order": "the ground state's order (spins opposed in none of the Fe–Fe pairs at 2.37 Å, none of the Fe–Mn pairs at 2.46 Å, all of the Mn–Ti pairs at 2.83 Å and none of the Mn–Mn pairs at 4.04 Å)", "energy_meV_per_magnetic_atom": 0}, {"order": "spins opposed in none of the Fe–Fe pairs at 2.37 Å, half of the Fe–Mn pairs at 2.46 Å, half of the Mn–Ti pairs at 2.83 Å and all of the Mn–Mn pairs at 4.04 Å (0.7 to 1.0 μB on Ti)", "energy_meV_per_magnetic_atom": 90}, {"order": "spins opposed in none of the Fe–Fe pairs at 2.37 Å, half of the Fe–Mn pairs at 2.46 Å, all of the Mn–Ti pairs at 2.83 Å and none of the Mn–Mn pairs at 4.04 Å (0.8 μB on only half of the Ti)", "energy_meV_per_magnetic_atom": 90}, {"order": "Fe opposed to Mn (spins opposed in none of the Fe–Fe pairs at 2.37 Å, all of the Fe–Mn pairs at 2.46 Å, none of the Mn–Ti pairs at 2.83 Å and none of the Mn–Mn pairs at 4.04 Å) (0.5 μB on Ti)", "energy_meV_per_magnetic_atom": 171}]}, "structure": {"cell": {"a": 4.817, "c": 8.075}, "sites": [["Ti", "4f", "1/3", "2/3", 0.0634], ["Mn", "2a", 0, 0, 0], ["Fe", "6h", 0.8308, 0.6616, 0.25]], "relaxed_in": "r²SCAN", "starting_structure": "a calculated one from the Open Quantum Materials Database"}, "ground_state": {"method": "r²SCAN", "program": "dft", "energy_above_hull_meV_per_atom": 18}, "notes_on_the_results": {"notes": ["By their coarse meshes of k-points, the list's energies can be several meV off.", "This is the lowest state found from 54 collinear starts. The list's distances and energies, per Mn or Fe atom, are from rougher runs with fewer k-points, on the structure relaxed from parallel spins. Some spins of a parallel start turned over by themselves, so there is no relaxed parallel state to compare with. The list leaves out further states, from +104 up."]}}